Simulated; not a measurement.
{"formula": "La2CuP2O", "space_group": "C2/m", "property": "electronic permittivity and Born charges", "method": {"name": "HSE06 perturbation theory, with the ions held, on the structure from r²SCAN", "program": "dft", "known_error": "In our tests of HSE06 on 19 crystals without moments, the electronic permittivity was typically 2% from the measured one, and at worst 35% too low."}, "notes": ["The structure's stability wasn't tested in HSE06.", "The remaining notes are on the crystal's structure and ground state.", "r²SCAN puts Cu's and Ag's filled d levels too high, so such a compound's gap is typically 0.6 to 1.1 eV too narrow, and can close."], "caution": "Some of these results are doubtful; see the notes after them.", "values": {"electronic_permittivity": null, "refractive_index": null, "principal_refractive_indices": null, "birefringence": null, "reflectance_below_the_gap": null, "electronic_polarisability_Å3_per_formula_unit": null, "electronic_permittivity_tensor": null, "born_charges_e": null}, "structure": {"cell": {"a": 15.122, "b": 4.153, "c": 10.043, "beta": 129.88}, "sites": [["La", "4i", 0.1287, 0, 0.4516], ["La", "4i", 0.173, 0, 0.1131], ["Cu", "4i", 0.4056, 0, 0.1897], ["P", "4i", 0.1437, 0, 0.7737], ["P", "4i", 0.4651, 0, 0.8632], ["O", "4i", 0.2776, 0, 0.424]], "relaxed_in": "r²SCAN", "starting_structure": "a guess, made by putting other elements into another crystal's structure, and relaxing or resizing it with learned potentials"}, "ground_state": {"method": "r²SCAN", "program": "dft", "energy_above_hull_meV_per_atom": 0, "magnetic_order": "none"}, "notes_on_the_results": {"notes": ["The numbers that follow are only as calculated, and are too unsure to count as results. The response to a field didn't converge with the k-points of our usual mesh, and no finer one was run.", "Electronic permittivity ε∞, with the ions held: 10.66 along b, and from 8.00 to 11.88 in the plane of a and c, with a mean of 10.18. Well below the gap and above the vibrations, the mean gives a refractive index of 3.191, and the birefringence is 0.619.", "Born charges in e, as means over directions: La1 +4.58 (principal values +4.23, +4.24 and +5.27), La2 +4.02 (principal values +2.87, +4.42 and +4.76), Cu +0.16 (principal values −0.16, +0.14 and +0.49), P1 −3.02 (principal values −3.46, −2.89 and −2.70), P2 −2.37 (principal values −2.81, −2.75 and −1.54), O −3.37 (principal values −3.82, −3.51 and −2.78).", "Where the gap without exact exchange is narrow or closed, as it is here, HSE06's electronic permittivity can be far off."]}, "run_times": {"this_property": ["HSE06 single point (12 atoms, 40 k-points): 20 s on 16 vCPUs (AMD EPYC).", "HSE06 DFPT permittivity and Born charges with their ground state (12 atoms, 40 k-points): 1.7 h on 32 vCPUs (AMD EPYC).", "Together these used 53 vCPU-hours."]}}